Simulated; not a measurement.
{"formula": "VIr", "space_group": "Cmcm", "property": "magnetic ground state among collinear orders", "method": {"name": "r²SCAN", "program": "dft", "known_error": "On metals of V to Ni other than oxides and halides in our tests, it told rightly whether a magnet has a net moment or is an antiferromagnet in 82 of 96, made strong magnets' net moments 14% too large on average, and gave moments to 13 of 22 that have no magnetic order. Its competing phases and elements may have used any of our builds. Put on one zero, their energies agreed within 0.13 meV per atom in nine of ten, but about one magnetic run in fifty ended in another state."}, "notes": ["The values leave out spin–orbit coupling."], "caution": "Some of these results are doubtful; see the notes after them.", "values": {"magnetic_order": "none", "kind_of_order_is_decided_in_this_method": true, "net_moment_μB_per_formula_unit": 0.0}, "structure": {"cell": {"a": 6.969, "b": 7.753, "c": 4.048}, "sites": [["V", "4c", 0, 0.0918, 0.25], ["V", "4c", 0, 0.6678, 0.25], ["Ir", "8g", 0.2181, 0.3756, 0.25]], "relaxed_in": "r²SCAN", "starting_structure": "a calculated one from the Materials Project"}, "ground_state": {"method": "r²SCAN", "program": "dft", "energy_above_hull_meV_per_atom": 12}, "notes_on_the_results": {"notes": ["The crystal lies 12 meV per atom above another structure of this formula, a measured one (COD 2310206) in space group Cmmm.", "No lower state came from starting with parallel or opposed spins. The first, coarse run had moments, which died in the relaxation."]}}